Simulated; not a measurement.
{"formula": "Pd4GaBi", "space_group": "Pmna", "property": "orbital make-up of the electronic states", "method": {"name": "r²SCAN, with Löwdin's projections of the states", "program": "our DFT code", "known_error": "In our tests on 61 crystals, our DFT code and VASP agreed within 0.05 eV on a centre and 1 point on a share nine times in ten, but another choice of orbitals often changes a share by 10 to 60% of itself, and typically moves a centre by 0.1 eV, or by 0.3 for an early metal's d and 0.7 for a metal's p."}, "notes": ["Our DFT code projects the states on free atoms' orbitals, made orthogonal by Löwdin's method, and our own script averages over energy, so counts and shares are approximate.", "A shell's centre is the mean energy of the middle 80% of its filled states, over all its element's atoms, and its marks are the means around their 10% and 90% points. Its count includes its share of the bonds, so a formally empty shell has one too.", "Energies are from the Fermi level, and states are counted down to −12 eV, or −17 for Ga 4s, Ga 4p, Bi 6s and Bi 6p. A shell may have gaps between its marks, so its centre is a mean and needn't be a level. Weight in a distant band can pull a mark far out, and the centre too.", "Densities of states are of both spins, and are converged to about 5%, except beside narrow peaks and in dips. Those at the Fermi level are averaged over about 0.1 eV, so beside a steep edge they take in its tail.", "The rest of the states lies in shells that aren't named, such as most elements' outer s, or in no orbital, as between the atoms. Most metals' empty p shells aren't projected on, so their neighbours' counts and shares take in part of that weight.", "These states are calculated without spin–orbit coupling, which would split Bi 6p."], "structure": {"cell": {"a": 4.636, "b": 8.199, "c": 5.45}, "sites": [["Pd", "4h", 0, 0.1536, 0.3985], ["Pd", "4h", 0, 0.3015, 0.9152], ["Ga", "2a", 0, 0, 0], ["Bi", "2c", 0.5, 0.5, 0]], "relaxed_in": "r²SCAN", "starting_structure": "a calculated one from the Alexandria database"}, "values": {"filled_shells": {"Pd 4d": {"electrons_per_atom": 9.4, "centre_eV": -2.83, "lower_mark_eV": -4.7, "upper_mark_eV": -1.2}, "Ga 4s": {"electrons_per_atom": 1.2, "centre_eV": -6.86, "lower_mark_eV": -8.4, "upper_mark_eV": -1.7}, "Ga 4p": {"electrons_per_atom": 1.9, "centre_eV": -3.62, "lower_mark_eV": -5.9, "upper_mark_eV": -0.9}, "Bi 6s": {"electrons_per_atom": 1.8, "centre_eV": -11.07, "lower_mark_eV": -12.6, "upper_mark_eV": -3.1}, "Bi 6p": {"electrons_per_atom": 3.1, "centre_eV": -3.77, "lower_mark_eV": -5.8, "upper_mark_eV": -0.6}}, "states_at_the_fermi_level_per_eV_per_atom": 0.38, "mean_states_per_eV_per_atom_in_ranges_from_the_fermi_level": {"−1.5 to 0 eV": 0.83, "−0.3 to 0 eV": 0.44, "0 to 0.3 eV": 0.36, "0 to 1.5 eV": 0.33}, "shares_at_the_fermi_level_percent": {"Pd 4d": 48, "Bi 6p": 21, "Ga 4p": 11, "Ga 4s": 5, "Bi 6s": 4, "the rest": 11}, "states_at_the_fermi_level_per_eV_per_atom_of_its_element": {"Pd 4d": 0.27, "Ga 4s": 0.11, "Ga 4p": 0.26, "Bi 6s": 0.083, "Bi 6p": 0.49}}, "ground_state": {"method": "r²SCAN", "program": "our DFT code", "energy_above_hull_meV_per_atom": 96, "magnetic_order": "none"}, "notes_on_the_results": {"notes": ["Within 1.5 eV of the Fermi level the density of states, per eV and atom and averaged over about 0.1 eV, is highest (1.73) at the lower end of that range. Within 1.5 eV of the Fermi level it is lowest (0.29) at the upper end of that range."]}, "run_times": {"this_property": ["Our DFT code, r²SCAN single point with density of states (12 atoms, 280 k-points, 1,344-point k-mesh for the density of states): 59 s on 16 vCPUs (Intel Xeon)."]}}